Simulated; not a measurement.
{"formula": "KBe2ScF8", "space_group": "C2/m", "property": "Bader charges", "method": {"name": "r²SCAN, with Bader's analysis of the density", "program": "our DFT code", "known_error": "In our tests on over 100 crystals, our DFT code's and VASP's mean charges of an element differed by 0.01 e in the median, and by about 0.3 e at most, in perchlorates, where our DFT code's match a calculation with all the electrons."}, "notes": ["Sites are numbered by element in the order of the structure's list, and are given only where an element's atoms differ by 0.05 e or more.", "A Bader charge is not an oxidation state: in a salt it's usually smaller, and in an alloy it also counts how the atoms share the space.", "Our own script averages the atoms' charges, and gives any maximum of the density on a bond between two like atoms of a non-metal or metalloid to those atoms.", "The remaining notes are on the crystal's structure and ground state.", "The gap of a halide in r²SCAN is typically 25 to 35% too narrow, by our tests."], "structure": {"cell": {"a": 8.262, "b": 5.328, "c": 7.844, "beta": 93.56}, "sites": [["K", "2a", 0, 0, 0], ["Be", "4i", 0.3693, 0, 0.7169], ["Sc", "2c", 0, 0, 0.5], ["F", "4i", 0.2377, 0, 0.5629], ["F", "4i", 0.3058, 0, 0.8884], ["F", "8j", 0.0239, 0.2604, 0.3154]], "relaxed_in": "r²SCAN", "starting_structure": "a calculated one from the Alexandria database"}, "values": {"mean_charges_e": {"K": 0.93, "Be": 1.78, "Sc": 2.29, "F": -0.85}, "charges_of_unlike_sites_e": {"F1": -0.83, "F2": -0.89, "F3": -0.83}, "mean_basin_volumes_Å3": {"K": 20.9, "Be": 1.3, "Sc": 8.1, "F": 16.3}}, "ground_state": {"method": "r²SCAN", "program": "our DFT code", "energy_above_hull_meV_per_atom": 27, "magnetic_order": "none"}, "notes_on_the_results": {"notes": ["The basins leave out 6% of the cell, where the density is under 0.001 electrons per bohr³."]}, "run_times": {"this_property": ["Our DFT code, r²SCAN single point with Bader charges (12 atoms, 240 k-points): 30 s on 4 vCPUs (Intel Xeon)."]}}